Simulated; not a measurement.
{"formula": "Rh3Pt4Cu2", "space_group": "C2/m", "property": "relaxed structure and formation energy", "method": {"name": "r²SCAN", "program": "dft", "known_error": "On alloys and other crystals with few anions or none in our tests, it missed measured formation enthalpies by 0.05 eV per atom and volumes by 1.5% on average. Its competing phases and elements may have used any of our builds. Put on one zero, their energies agreed within 0.13 meV per atom in nine of ten, but about one magnetic run in fifty ended in another state."}, "notes": ["A learned potential took the relaxation's first steps, and DFT finished it. No distortion of lower symmetry was looked for, except any that an order of spins or orbitals brings, so the crystal may be unstable against one.", "The values with spin–orbit coupling rest on a further run, with no atom moved. All the others leave it out.", "The hull is built from a list of measured and predicted phases of these elements, in the same method. Most of those were relaxed by a learned potential and then loosely by DFT, which in a few left the potential's cell as it was.", "In our tests the cohesive energies of 22 transition metals missed by 0.4 eV per atom on average, and a compound carries its elements' errors in proportion.", "The states at the Fermi level are averaged over about 0.1 eV.", "A label such as Rh1 counts that element's sites, in the structure's order.", "The formation energy is relative to fcc Rh, fcc Pt and fcc Cu.", "Our list of phases has no other structure of this formula, so none was compared."], "structure": {"cell": {"a": 8.533, "b": 3.813, "c": 8.155, "beta": 108.08}, "sites": [["Rh", "2a", 0, 0, 0], ["Rh", "4i", 0.3348, 0, 0.4504], ["Pt", "4i", 0.0017, 0, 0.3302], ["Pt", "4i", 0.3343, 0, 0.111], ["Cu", "4i", 0.3305, 0, 0.7767]], "relaxed_in": "r²SCAN", "before_relaxation": {"source": "a calculated one from the Alexandria database", "space_group": "C2/m", "cell": {"a": 8.628, "b": 3.859, "c": 8.232, "beta": 108.19}, "sites": [["Rh", "2a", 0, 0, 0], ["Rh", "4i", 0.3341, 0, 0.4502], ["Pt", "4i", 0.0009, 0, 0.3306], ["Pt", "4i", 0.3344, 0, 0.1108], ["Cu", "4i", 0.331, 0, 0.7768]]}}, "values": {"formation_energy_eV_per_atom": -0.061, "energy_above_hull_meV_per_atom": 46, "cohesive_energy_eV_per_atom": 5.26, "band_gap_eV": 0.0, "states_at_fermi_level_per_eV_per_atom": 1.15, "unenhanced_sommerfeld_coefficient_mJ_per_K2_per_mol_of_atoms": 2.71, "density_g_per_cm3": 16.01, "volume_Å3_per_atom": 14.01, "magnetic_order": "none", "formation_energy_with_spin_orbit_eV_per_atom": -0.061, "band_gap_with_spin_orbit_eV": 0.0, "states_at_fermi_level_with_spin_orbit_per_eV_per_atom": 1.13, "dimensions_of_bonding": 3, "is_polar": false, "nearest_neighbours_Å": {"Rh–Cu": 2.67, "Rh–Rh": 2.67, "Pt–Cu": 2.69, "Rh–Pt": 2.69}, "neighbours": {"Rh1": "8 Pt (6 at 2.69 and 2 at 2.71 Å) and 4 Cu at 2.72 Å [cuboctahedron]", "Rh2": "3 Rh (2 at 2.67 and 1 at 2.68 Å), 3 Cu (1 at 2.67 and 2 at 2.73 Å) and 6 Pt at 2.69 to 2.77 Å [cuboctahedron]", "Pt1": "3 Cu at 2.69 Å, 6 Rh (3 at 2.69, 1 at 2.70 and 2 at 2.74 Å) and 3 Pt (2 at 2.70 and 1 at 2.78 Å) [cuboctahedron]", "Pt2": "4 Rh (2 at 2.69, 1 at 2.71 and 1 at 2.77 Å), 4 Cu (2 at 2.69 and 2 at 2.72 Å) and 4 Pt (2 at 2.70 and 2 at 2.71 Å) [cuboctahedron]", "Cu": "5 Rh (1 at 2.67, 2 at 2.72 and 2 at 2.73 Å) and 7 Pt (5 at 2.69 and 2 at 2.72 Å) [cuboctahedron]"}, "shortest_distances_of_other_pairs_Å": {"Cu–Cu": 3.81}, "lowest_mixture_of_other_formulas": [{"formula": "RhPt2Cu", "space_group": "Cmmm", "share_of_atoms": 0.889, "formation_energy_eV_per_atom": -0.12, "structure_is_from": "Alexandria"}, {"formula": "Rh", "share_of_atoms": 0.111}], "energy_above_that_mixture_meV_per_atom": 46}, "notes_on_the_results": {"notes": ["No lower state came from starting with parallel or opposed spins. The first, coarse run had moments, which died in the relaxation."]}, "run_times": {"relaxation_and_ground_state": ["The learned potential PET-MAD, first guess at the structure, which DFT may not use (9 atoms): 15 s on 4 vCPUs (AMD EPYC).", "r²SCAN single point, 2 runs (9 atoms): 14 s (384 k-points, light settings) and 17 s (72 k-points, spin-polarised) on 4 vCPUs (AMD EPYC).", "r²SCAN single point, 17 runs: from 9 s (9 atoms, 384 k-points, spin-polarised, light settings) to 45 s (18 atoms, 192 k-points, spin-polarised, light settings) on 16 vCPUs (AMD EPYC), summing to 5.7 min.", "r²SCAN relaxation, 2 runs (9 atoms, 300 k-points, spin-polarised, 5 steps): 29 to 32 s each on 16 vCPUs (AMD EPYC).", "r²SCAN single point with band energies (9 atoms, 384 k-points, bands at 548 k-points): 17 s on 16 vCPUs (AMD EPYC).", "r²SCAN single point with density of states (9 atoms, 144 k-points, 1,152-point k-mesh for the density of states): 8 s on 16 vCPUs (AMD EPYC).", "r²SCAN+SOC single point with density of states (9 atoms, 144 k-points, 1,152-point k-mesh for the density of states): 44 s on 16 vCPUs (AMD EPYC).", "Together these used 2.1 vCPU-hours."]}}